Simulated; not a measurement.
{"formula": "ErNi4B", "space_group": "P6/mmm", "property": "plasma frequency and Fermi velocity", "method": {"name": "r²SCAN", "program": "Our DFT code and BoltzTraP2 26.3.1", "known_error": "In our tests on 28 metals, its plasma frequencies missed the measured ones by 13% in the median and were mostly too high, most of all in the magnets Fe and FeSn, at 1.7 and 2.6 times the measured."}, "notes": ["BoltzTraP2 interpolated the bands from 750 irreducible k-points. The sums over the Fermi surface are at 300 K, without spin–orbit coupling. The plasma frequency is Drude's, unscreened. All electrons are taken to have one mean free path λ, which isn't calculated. Correlations that make electrons heavier are left out.", "The remaining notes are on the crystal's structure and ground state.", "Er is calculated as trivalent, with its 4f electrons held in the core, so their moment and levels are left out. Its PAW file is pslibrary's, regenerated with an added f projector that was set by agreement with VASP."], "structure": {"cell": {"a": 4.905, "c": 6.877}, "sites": [["Er", "1a", 0, 0, 0], ["Er", "1b", 0, 0, 0.5], ["Ni", "2c", "1/3", "2/3", 0], ["Ni", "6i", 0.5, 0, 0.2911], ["B", "2d", "1/3", "2/3", 0.5]], "relaxed_in": "r²SCAN", "starting_structure": "a calculated one from the Materials Project"}, "values": {"plasma_frequency_eV": 3.7, "rms_fermi_velocity_1e5_m_per_s": 4.16, "resistivity_times_mean_free_path_1e-16_ohm_m2": 15.6, "lowest_plasma_frequency_eV": 2.89, "highest_plasma_frequency_eV": 4.95, "resistivity_times_mean_free_path_along_best_axis_1e-16_ohm_m2": 9.12, "resistivity_times_mean_free_path_along_worst_axis_1e-16_ohm_m2": 24.1}, "ground_state": {"method": "r²SCAN", "program": "our DFT code", "energy_above_hull_meV_per_atom": 0, "magnetic_order_without_4f_moments": "none"}, "notes_on_the_results": {"notes": ["The plasma frequency is 2.89 eV in the ab plane and 4.95 along c, with a root mean square of 3.70. On their own k-mesh, these sums have 0.36 states per eV and atom at the Fermi level.", "The resistivity times λ is 24.1 × 10⁻¹⁶ Ω m² in the ab plane and 9.12 along c, with a harmonic mean of 15.6."]}, "run_times": {"this_property": ["Our DFT code, r²SCAN single point with band energies (12 atoms, 384 k-points, bands at 56 k-points): 23 s on 4 vCPUs (AMD EPYC).", "Our DFT code, r²SCAN single point with band energies, 6 runs (12 atoms, 384 k-points): from 11 s (bands at 320 k-points) to 30 s (bands at 750 k-points) on 16 vCPUs (AMD EPYC), summing to 1.7 min.", "BoltzTraP2, band interpolation and Boltzmann transport, 4 runs (12 atoms): from 5 s (9 bands, 56 irreducible k-points) to 11 s (10 bands, 750 irreducible k-points) on 4 vCPUs (AMD EPYC), summing to 27 s.", "Together these used 31 vCPU-minutes."]}}